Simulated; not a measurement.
{"formula": "Mg3Pd4", "space_group": "R-3", "property": "optical response and colour of a metal", "method": {"name": "r²SCAN", "program": "dft", "known_error": "In our tests on 21 metals, its reflectance near 633 nm missed the measured one by 4 percentage points in the median, but by 19 to 28 in copper, TiN and AuAl₂, and in an earlier test by 38 in VN."}, "notes": ["The spectrum is that of independent particles, without local fields or spin–orbit coupling. The free electrons' damping isn't calculated, but taken as 0.1 eV. The transitions between bands are smeared by 0.1 eV, and their lifetimes, which would smooth peaks and dips, are left out.", "A reflectance is a flat surface's at normal incidence, and the colour is that of its mirror reflection in daylight. They and ε are means over polarisations. The film is free-standing and has that mean ε, and the sunlight is AM1.5G. The sphere is far smaller than the wavelength, and a value for a range is a mean over photon energy.", "The lowest plasmon is taken as the first energy at which ε₁ rises through zero with an ε₂ under 2, or under 5 if that zero is sharp. The strongest peak of energy loss can lie far higher. Over 8 eV ε₁ often grazes zero, so the plasmon can be many eV wide, and another zero could have counted. Its energy hasn't been tested against measurement."], "values": {"unscreened_plasma_energy_of_free_electrons_eV": 4.76, "least_unscreened_plasma_energy_over_polarisations_eV": 4.2, "polarisation_of_plasmon_and_onset": "across c", "lowest_plasmon_eV": 14.08, "interband_onset_eV": null, "reflectance_percent": {"450 nm": 55, "550 nm": 62, "633 nm": 66, "650 nm": 66}, "permittivity_at_633_nm": {"ε1": -10, "ε2": 14}, "interband_ε2": {"0.5 eV": 96, "0.75 eV": 50, "1 eV": 30, "1.25 eV": 21, "1.5 eV": 17, "2 eV": 13, "3 eV": 7.7, "5 eV": 4.5}, "plasmonic_quality_−ε1/ε2_at_633_nm": 0.73, "colour_CIELAB": {"L*": 83, "a*": 1, "b*": 6, "C*": 6}, "sunlight_absorbed_by_an_opaque_piece_percent": 31, "daylight_through_a_10_nm_film_percent": 34, "width_of_hyperbolic_range_eV": 0.0, "absorption_of_a_small_sphere_in_water_um2_per_um3": {"400 to 700 nm": 25, "700 to 1350 nm": 4.8}, "mean_interband_ε2_from_800_to_2500_nm": 37}, "structure": {"cell": {"a": 11.734, "c": 5.453}, "sites": [["Mg", "18f", 0.0461, 0.2314, 0.1792], ["Pd", "3a", 0, 0, 0], ["Pd", "3b", 0, 0, 0.5], ["Pd", "18f", 0.0486, 0.2442, 0.6718]], "relaxed_in": "r²SCAN", "starting_structure": "a calculated one from the Alexandria database"}, "ground_state": {"method": "r²SCAN", "program": "dft", "energy_above_hull_meV_per_atom": 8, "magnetic_order": "none"}, "notes_on_the_results": {"notes": ["The free electrons' plasma energy is 4.76 eV (5.0 across c and 4.2 along c). The plasmon is given for light polarised across c, where the crystal conducts best. That polarisation's ε₁ first rises through zero at 6.90 eV, but with an ε₂ of 2.0 that is too damped to count as a plasmon. With such a loss a zero counts only if its width is under a fifth of its energy, and this one's width is 3.45 eV. The lowest zero that is sharp, or has little loss, is the plasmon at 14.08 eV.", "For light polarised across c, the ε₂ of the transitions between bands is already over 1 at 0.3 eV, the lowest energy that is looked at, so no onset is given. A clear window, in which it stays under 1 just above the plasmon, is looked for only where the plasmon lies under 5 eV.", "The absorption of a small sphere of it in water has no strong, clear peak between 0.5 and 5 eV, but rises to 107 μm² per μm³ by 5 eV. The sphere's plasmon needs ε₁ near −3.5 and a small ε₂."]}, "run_times": {"this_property": ["r²SCAN single point with independent-particle optics (14 atoms, 320 k-points, 209 bands, k·p interpolation between the k-points): 67 s on 16 vCPUs (AMD EPYC)."]}}